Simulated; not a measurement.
{"formula": "BaTaSbO6", "space_group": "P-31c", "property": "refractive index and optical absorption", "method": {"name": "r²SCAN by independent particles, moved to HSE06's gap, without excitons, local fields, phonons or spin–orbit coupling", "program": "dft", "known_error": "In our tests on 54 crystals with direct gaps over 1.2 eV, it missed the refractive index measured below the gap by 3% on average, while Abbe numbers were about a quarter too high, and absorption near the edge was often only half the measured."}, "notes": ["If p, d or f levels of Sb form a band edge, spin–orbit coupling mixes them, which can brighten a weak or forbidden transition, though not one that parity forbids, and can shrink the spread between polarisations.", "The onsets share the error of HSE06's gap. In our tests on 35 oxides of early transition metals to which it gave over 4 eV, HSE06's gap was always wider than the measured one, mostly an edge of absorption, by 1.0 eV on average.", "The remaining notes are on the crystal's structure and ground state.", "In a wide-gap oxide of Ti, V, Nb, Ta, Mo or W, the gap in r²SCAN is typically 0 to 15% below the measured edge of absorption, by our tests."], "structure": {"cell": {"a": 5.363, "c": 11.422}, "sites": [["Ba", "2b", 0, 0, 0], ["Ta", "2c", "1/3", "2/3", 0.25], ["Sb", "2d", "2/3", "1/3", 0.25], ["O", "12i", -0.0006, 0.3917, 0.1524]], "relaxed_in": "r²SCAN", "starting_structure": "a calculated one from the Alexandria database"}, "values": {"refractive_index_at_long_wavelengths": 1.86, "electronic_permittivity": 3.47, "refractive_index_at_589_nm": 1.9, "refractive_index_at_589_nm_by_polarisation": {"across c": 1.92, "along c": 1.84}, "birefringence_at_long_wavelengths": 0.071, "birefringence_at_589_nm": 0.079, "abbe_number": 38, "onset_of_direct_absorption_at_1_per_μm_eV": 5.16, "onset_above_band_gap_eV": 0.54, "onset_of_direct_absorption_at_10_per_μm_eV": 5.68, "direct_absorption_at_589_nm_per_μm": 0, "efficiency_of_an_ideal_solar_cell_0.5_μm_thick_by_direct_absorption_percent": 0.0}, "ground_state": {"method": "r²SCAN", "program": "dft", "energy_above_hull_meV_per_atom": 42, "magnetic_order": "none"}, "notes_on_the_results": {"notes": ["Every transition is moved up by 1.07 eV, which makes the least direct gap 4.62 eV, as in HSE06. That is also its band gap.", "The transition across r²SCAN's least direct gap, at Γ, is weak: its Kane energy 2|p|²/m is 0.14 eV, as a mean over polarisations (0.00 across c and 0.41 along c). That is summed over the 2 transitions within about 0.03 eV of the lowest. The first transition at that point whose mean Kane energy is 1 eV or more lies 1.03 eV higher.", "Direct absorption that is under 1 per μm, but can still matter in a thick piece, begins at the least direct gap of 4.62 eV.", "Some polarisation reaches 1 per μm at 5.08 eV, and at 5.38 eV all of them do, a spread of 0.30 eV. By axis, it is first reached at 5.08 eV across c and 5.38 eV along c.", "Up to 12 eV, the mean ε₂, smoothed, has peaks of 2.5 at 6.1 eV, 4.6 at 7.1 eV, 4.7 at 9.7 eV and 4.1 at 11.0 eV."]}, "run_times": {"this_property": ["HSE06 single point (18 atoms, 32 k-points): 19 s on 16 vCPUs (AMD EPYC).", "r²SCAN single point with independent-particle optics, 2 runs (18 atoms, 75 k-points): 17 s (1 k-point for the optics, 53 empty bands) and 6.7 min (79 empty bands) on 4 vCPUs (AMD EPYC).", "Together these used 33 vCPU-minutes."]}}